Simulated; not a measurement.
{"formula": "DyCo12B6", "space_group": "R-3m", "property": "electric field gradients and quadrupole couplings", "method": {"name": "r²SCAN", "program": "our DFT code", "known_error": "In our tests on 74 crystals, none a known magnet or with a U, 83 quadrupole couplings lay typically 10% from the measured ones, but small ones can be far off, and in four salts with nearly degenerate d orbitals Fe's Mössbauer splittings were mostly 1.6 to 3 times too large."}, "notes": ["The gradients are for atoms at rest. Vzz is the tensor's principal value of largest size. A coupling is the size of eQVzz/h, for the isotope's tabulated quadrupole moment Q (Stone, IAEA, INDC(NDS)-0833, 2021). A site's number counts its element's sites in the structure's order.", "The gradients are those of the magnetic state, whose order, uneven filling of the orbitals or slight distortion can give a site a gradient or an asymmetry that the structure's symmetry forbids. Where it makes a site's atoms differ, the largest is given. An NQR line leaves out the hyperfine field of that order, which would split it.", "In our tests on five metals of lanthanides with 4f in the core, each relaxed in both codes, our DFT code's and VASP's gradients at atoms other than the lanthanide and Pt differed by up to a quarter, and small ones and their asymmetries by more.", "Any hyperfine field from the 4f moments of Dy is left out.", "The remaining notes are on the crystal's structure and ground state.", "Dy is calculated as trivalent, with its 4f electrons held in the core, so their moment and levels are left out. Its PAW file is pslibrary's, regenerated with an added f projector that was set by agreement with VASP.", "r²SCAN puts the magnetic metals Cr, Fe and Co too low in energy beside many of their compounds, so one that has been made can seem unstable, most of all where that element is among its competing phases.", "r²SCAN can give a metal moments that are too large, or that the real one lacks, and can choose the wrong order."], "caution": "Some of these results are doubtful; see the notes after them.", "structure": {"cell": {"a": 9.337, "c": 7.352}, "sites": [["Dy", "3a", 0, 0, 0], ["Co", "18g", 0.3675, 0, 0.5], ["Co", "18h", 0.0906, 0.9094, 0.3668], ["B", "18h", 0.1494, 0.8506, 0.6197]], "relaxed_in": "r²SCAN", "starting_structure": "a calculated one from the Materials Project"}, "values": {"sites": {"Dy": {"Vzz_1e21_V_per_m2": null}, "Co1": {"Vzz_1e21_V_per_m2": 2.48, "asymmetry": 0.78, "isotope": "59Co", "quadrupole_coupling_size_MHz": 25.2, "highest_NQR_line_MHz": 5.06}, "Co2": {"Vzz_1e21_V_per_m2": -3.21, "asymmetry": 0.28, "isotope": "59Co", "quadrupole_coupling_size_MHz": 32.6, "highest_NQR_line_MHz": 6.92}, "B": {"Vzz_1e21_V_per_m2": 0.73, "asymmetry": 0.67, "Vzz_axis": "at 68° to its shortest bond (to Co)", "isotope": "11B", "quadrupole_coupling_size_MHz": 0.714, "highest_NQR_line_MHz": 0.383}}}, "ground_state": {"method": "r²SCAN", "program": "our DFT code", "energy_above_hull_meV_per_atom": 23, "magnetic_order_without_4f_moments": "ferromagnetic"}, "notes_on_the_results": {"notes": ["In 10²¹ V/m², Vzz comes out as −4.22 (asymmetry 0.00) at Dy. That isn't given as a value, since the 4f electrons are frozen as a round shell, which leaves out their own gradient.", "By Löwdin's projections, B's p orbital along the axis of Vzz holds 0.91 electrons, and the two across it 0.96 each on average. These counts move charge from anions to cations, so they compare only between sites with like neighbours, and to about 0.03 electron. In our tests an imbalance of under 0.2 electron followed the gradient poorly.", "At Co1 and Co2, a coarser mesh of k-points may change the gradient by up to a quarter, or by 0.04 × 10²¹ V/m² where it is small."]}, "run_times": {"this_property": ["Our DFT code, r²SCAN single point with electric field gradients, 2 runs (19 atoms, spin-polarised): 35 s (540 k-points) and 77 s (11×11×11 k-mesh) on 16 vCPUs (AMD EPYC).", "Our DFT code, r²SCAN single point (19 atoms, 1,024 k-points, spin-polarised): 1.8 min on 16 vCPUs (AMD EPYC).", "Together these used 58 vCPU-minutes."]}}